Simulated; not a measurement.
{"formula": "NaPb2ICl4", "space_group": "C2/m", "property": "refractive index and optical absorption", "method": {"name": "r²SCAN+rVV10 by independent particles, moved to HSE06's gap, without excitons, local fields, phonons or spin–orbit coupling", "program": "dft", "known_error": "In our tests on 54 crystals with direct gaps over 1.2 eV, it missed the refractive index measured below the gap by 3% on average, while Abbe numbers were about a quarter too high, and absorption near the edge was often only half the measured."}, "notes": ["If p, d or f levels of Pb and I form a band edge, spin–orbit coupling mixes them, which can shrink the spread between polarisations.", "The onsets share the error of HSE06's gap. In our tests on ten halides of Tl or Pb, HSE06 without spin–orbit coupling missed the measured gap by 0.3 eV on average, either way.", "In our tests on five halides of Tl or Pb, HSE06's gap with the coupling was 0.4 to 1.0 eV narrower than the measured one.", "Coordinates of k are in the reciprocal axes of the conventional cell.", "The remaining notes are on the crystal's structure and ground state.", "Without spin–orbit coupling, the gap in r²SCAN+rVV10 of a halide of Tl or Pb is typically about 10% too narrow.", "With spin–orbit coupling a gap in r²SCAN+rVV10 is usually too narrow, so it needn't be nearer the real one than the gap without."], "caution": "Some of these results are doubtful; see the notes after them.", "values": {"refractive_index_at_long_wavelengths": 2.2, "electronic_permittivity": 4.85, "refractive_index_at_589_nm": 2.31, "refractive_index_at_589_nm_by_polarisation": {"at 23° from c": 2.13, "along b": 2.36, "at 44° from a": 2.44}, "birefringence_at_long_wavelengths": 0.241, "birefringence_at_589_nm": 0.305, "abbe_number": 14, "onset_of_direct_absorption_at_1_per_μm_eV": 3.7, "onset_above_band_gap_eV": 0.14, "onset_of_direct_absorption_at_10_per_μm_eV": 4.08, "direct_absorption_at_589_nm_per_μm": 0, "efficiency_of_an_ideal_solar_cell_0.5_μm_thick_by_direct_absorption_percent": 0.6}, "structure": {"cell": {"a": 13.368, "b": 4.175, "c": 8.448, "beta": 110.68}, "sites": [["Na", "2a", 0, 0, 0], ["Pb", "4i", 0.1932, 0, 0.718], ["I", "2d", 0, 0.5, 0.5], ["Cl", "4i", 0.1728, 0, 0.3222], ["Cl", "4i", 0.3671, 0, 0.0459]], "relaxed_in": "r²SCAN+rVV10", "starting_structure": "a calculated one from the Alexandria database"}, "ground_state": {"method": "r²SCAN+rVV10", "program": "dft", "energy_above_hull_meV_per_atom": 34, "magnetic_order": "none"}, "notes_on_the_results": {"notes": ["Every transition is moved up by 0.50 eV, which makes the least direct gap 3.56 eV, as in HSE06. That is also its band gap.", "The transition across r²SCAN+rVV10's least direct gap, at the zone-boundary point k = (0, 0, 0.5), is allowed: its Kane energy 2|p|²/m is 1.47 eV, as a mean over polarisations.", "Some polarisation reaches 1 per μm at 3.58 eV, and at 3.99 eV all of them do, a spread of 0.40 eV. The first polarisation lies nearly perpendicular to the bc plane and the last along b, 90° apart.", "Up to 11 eV, the mean ε₂, smoothed by 0.1 eV, has peaks of 7.6 at 5.1 eV, 8.1 at 5.8 eV and 6.5 at 6.5 eV.", "Spin–orbit coupling, which is left out, narrows the least direct gap by 0.73 eV, and may move the onsets by as much. A solar cell's efficiency could be far from this one.", "The remaining notes are on the crystal's structure and ground state.", "The crystal's relaxation moved far from the starting structure."]}, "run_times": {"this_property": ["HSE06 single point with band energies (8 atoms, 30 k-points, bands at 7 k-points): 21 s on 16 vCPUs (Intel Xeon).", "r²SCAN+rVV10 single point with independent-particle optics (8 atoms, 100 k-points, 81 bands, k·p interpolation between the k-points): 57 s on 4 vCPUs (Intel Xeon).", "r²SCAN+rVV10 single point with independent-particle optics (8 atoms, 100 k-points, 1 k-point for the optics, 18 empty bands): 24 s on 4 vCPUs (Intel Xeon).", "Together these used 11 vCPU-minutes."]}}